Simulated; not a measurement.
{"formula": "RbCuZrS3", "space_group": "Cmcm", "property": "relaxed structure and ground state", "method": {"name": "rev-vdW-DF2", "program": "VASP 6.6.1", "in_general": "The crystal is relaxed with density functional theory in VASP, a plane-wave PAW code, using rev-vdW-DF2, a nonlocal van der Waals functional, with spin. DFT starts from a learned potential's guess (PET-MAD or PET-OMat) where that lies near the starting structure, and from the starting structure too where the guess goes far. A few collinear magnetic orders are tried wherever a moment survives, and the relaxation keeps the starting symmetry unless such an order lowers it. All this is at 0 K, for perfectly ordered crystals, without zero-point energy, spin–orbit coupling or a Hubbard U. VASP gives the energies, forces and stresses, and our own optimiser moves the atoms and the cell, with the stress corrected for the finite cutoff."}, "values": {"volume_Å3_per_atom": 22.22, "density_g_per_cm3": 4.19, "formation_energy_eV_per_atom": -1.369, "band_gap_eV": 0.61, "least_direct_gap_eV": 0.61, "magnetic_order": "none"}, "structure": {"cell": {"a": 3.751, "b": 14.534, "c": 9.783}, "sites": [["Rb", "4c", 0, 0.2565, 0.25], ["Cu", "4c", 0, 0.5354, 0.25], ["Zr", "4a", 0, 0, 0], ["S", "4c", 0, 0.9398, 0.25], ["S", "8f", 0, 0.3813, 0.5511]], "relaxed_in": "rev-vdW-DF2", "starting_structure": "a calculated one from the Alexandria database", "before_relaxation": {"space_group": "Cmcm", "cell": {"a": 3.785, "b": 14.941, "c": 9.861}, "sites": [["Rb", "4c", 0, 0.2562, 0.25], ["Cu", "4c", 0, 0.5328, 0.25], ["Zr", "4a", 0, 0, 0], ["S", "4c", 0, 0.94, 0.25], ["S", "8f", 0, 0.385, 0.5535]]}}, "notes_on_the_results": {"notes": ["Relaxed RbCuZrS₃: space group Cmcm, 12 atoms in the primitive cell, 22.22 Å³ per atom, 4.19 g/cm³", "Neighbours: Rb has 8 S (2 at 3.26, 4 at 3.36 and 2 at 3.46 Å). Cu has 4 S (2 at 2.29 and 2 at 2.33 Å) and 4 Zr at 3.12 Å [CuS₄ tetrahedron, angles 107 to 116°]. Zr has 6 S at 2.60 Å and 4 Cu at 3.12 Å [ZrS₆ octahedron]. S1 has 2 Cu at 2.33 Å (107° apart), 2 Zr at 2.60 Å and 2 Rb at 3.26 Å. S2 has 1 Cu at 2.29 Å, 2 Zr at 2.60 Å and 3 Rb (2 at 3.36 and 1 at 3.46 Å). The shortest Rb–Cu distance is 3.72 Å, Rb–Rb 3.75 Å, Cu–Cu 3.75 Å and Zr–Zr 3.75 Å.", "Formation energy: −1.369 eV per atom, from bcc Rb (space group Im-3m), fcc Cu (space group Fm-3m), hcp Zr (space group P6_3/mmc) and orthorhombic S₈ (space group Fddd).", "Magnetism: no moments survive from a start with parallel spins.", "Band gap (rev-vdW-DF2): 0.61 eV, direct, at Γ."]}, "run_times": {"this_calculation": ["The learned potential PET-MAD, first guess at the structure, which DFT may not use (12 atoms): 14 s on 4 vCPUs (Intel Xeon).", "VASP, rev-vdW-DF2 single point, 2 runs (12 atoms): 62 s (20 k-points, spin-polarised, light settings) and 84 s (80 k-points) on 16 vCPUs (AMD EPYC).", "The learned potential PET-OMat, finite-difference Hessian to precondition DFT's relaxation (12 atoms): 8 s on 4 vCPUs (AMD EPYC).", "VASP, rev-vdW-DF2 relaxation (12 atoms, 48 k-points, 4 steps): 5.0 min on 16 vCPUs (AMD EPYC).", "VASP, rev-vdW-DF2 single point with band energies (12 atoms, 80 k-points, bands at 122 k-points): 2.9 min on 16 vCPUs (AMD EPYC).", "Together these used 2.8 vCPU-hours."]}}